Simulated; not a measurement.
{"formula": "Cs2HfF6", "space_group": "P-3m1", "property": "the electronic and static permittivities, Born charges and optical vibrations at Γ", "method": {"name": "the dielectric response, starting from the crystal as relaxed in PBE", "program": "our DFT code", "run_in": "PBE", "as_run": ["Our DFT code calculated the response to a field and the vibrations at Γ by perturbation theory in PBE, for the relaxed crystal."], "by_quantity": ["birefringence: PBE, of the electrons alone, at long wavelengths; in size", "refractive index: PBE, of the electrons alone, at long wavelengths"], "in_general": "Perturbation theory gives the electronic permittivity and, except in most magnets, the Born charges. Where it can't take the ground state's functional, another stands in. Harmonic vibrations give the ions' part. Against measurements, r²SCAN's electronic permittivity was typically 5% off (HSE06's 2%), at worst 31% high or 66% low, and the top frequency 3%. Across 120 crystals, r²SCAN's static permittivity was typically 4% off below 20, and 21% above. Our DFT code gives the electrons' response and force constants. A repeat uses VASP. Our own scripts take slopes where runs give only forces or Berry phases, impose symmetry and sum rules, find the modes, and apply Gonze and Lee's formulas."}, "notes": ["Our DFT code calculated the response to a field and the vibrations at Γ by perturbation theory in PBE, for the relaxed crystal."], "values": {"electronic_permittivity": 2.22, "static_permittivity": 10.0, "refractive_index": 1.489, "birefringence": 0.023, "lowest_optical_vibration_at_Γ_in_cm⁻¹": 44, "highest_vibration_at_Γ_without_the_longitudinal_shift_in_cm⁻¹": 555, "highest_vibration_at_Γ_with_the_longitudinal_shift_in_cm⁻¹": 555}, "structure": {"cell": {"a": 6.501, "c": 5.178}, "sites": [["Cs", "2d", "1/3", "2/3", 0.3089], ["Hf", "1a", 0, 0, 0], ["F", "6i", 0.1496, 0.8504, 0.7834]], "relaxed_in": "PBE", "starting_structure": "a measured one from the Crystallography Open Database"}, "notes_on_the_results": {"notes": ["Electronic permittivity ε∞, with the ions held: 2.24 in the plane of a and b and 2.17 along c, with a mean of 2.22. Well below the gap and above the vibrations, the mean gives a refractive index of 1.489, and the birefringence is 0.023, with the lower index for a field along c.", "Born charges in e, as means over directions: Cs +1.34, Hf +4.26, F −1.16 (principal values −1.85, −0.87 and −0.75).", "Static permittivity, with the ions free and the cell held: 9.29 in the plane of a and b and 11.3 along c, with a mean of 9.97. Of the 7.75 that the ions add to the mean, 3.69 comes from the vibration at 60 cm⁻¹ (kinetic energy 52% Cs, 24% F and 24% Hf), 2.47 from that at 44 cm⁻¹ (52% Cs, 27% Hf and 21% F) and 0.63 from that at 193 cm⁻¹ (72% F and 28% Hf). The polar vibrations' mean frequency, weighted by what each adds and taken over inverse squares, is 58 cm⁻¹.", "Optical vibrations at Γ, without the longitudinal shift, in cm⁻¹: 44, 44*, 45, 57 (×2), 60* (×2), 60 (×2), 127* (×2), 139, 165*, 193* (×2), 226 (×2), 237, 441*, 445* (×2), 451 (×2), 555. Those marked * are infrared-active. The lowest one's kinetic energy is 100% Cs, and the highest one's 100% F. With the field that a long polar wave brings, the polar vibrations reach 505 cm⁻¹ at most, so the highest frequency is still the 555 of one that isn't polar."]}, "run_times": {"this_calculation": ["Our DFT code, PBE DFPT Γ-point phonons, permittivity and Born charges with their ground state (9 atoms, 60 k-points): 2.2 min on 4 vCPUs (Intel Xeon)."]}}